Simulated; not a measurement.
{"formula": "La5YAl6", "space_group": "Immm", "property": "optical response and colour of a metal", "method": {"name": "r²SCAN", "program": "dft", "known_error": "In our tests on 21 metals, its reflectance near 633 nm missed the measured one by 4 percentage points in the median, but by 19 to 28 in copper, TiN and AuAl₂, and in an earlier test by 38 in VN."}, "notes": ["The spectrum is that of independent particles, without local fields or spin–orbit coupling. The free electrons' damping isn't calculated, but taken as 0.1 eV. The transitions between bands are smeared by 0.1 eV, and their lifetimes, which would smooth peaks and dips, are left out.", "A reflectance is a flat surface's at normal incidence, and the colour is that of its mirror reflection in daylight. They and ε are means over polarisations. The film is free-standing and has that mean ε, and the sunlight is AM1.5G. The sphere is far smaller than the wavelength, and a value for a range is a mean over photon energy. The dip is the lowest clear local minimum from 390 to 750 nm, and its place is only rough.", "r²SCAN misplaces the f levels of La, so the transitions from or to them are unreliable.", "The lowest plasmon is taken as the first energy at which ε₁ rises through zero with an ε₂ under 2, or under 5 if that zero is sharp. The strongest peak of energy loss can lie far higher. Over 8 eV ε₁ often grazes zero, so the plasmon can be many eV wide, and another zero could have counted. Its energy hasn't been tested against measurement."], "structure": {"cell": {"a": 5.361, "b": 7.482, "c": 16.099}, "sites": [["La", "2a", 0, 0, 0], ["La", "4i", 0, 0, 0.3223], ["La", "4j", 0.5, 0, 0.1613], ["Y", "2d", 0.5, 0, 0.5], ["Al", "4h", 0, 0.22, 0.5], ["Al", "8l", 0, 0.2658, 0.1603]], "relaxed_in": "r²SCAN", "starting_structure": "a calculated one from the Alexandria database"}, "values": {"unscreened_plasma_energy_of_free_electrons_eV": 2.87, "least_unscreened_plasma_energy_over_polarisations_eV": 2.67, "polarisation_of_plasmon_and_onset": "along a", "lowest_plasmon_eV": 12.21, "interband_onset_eV": null, "reflectance_percent": {"450 nm": 65, "550 nm": 58, "633 nm": 61, "650 nm": 62}, "permittivity_at_633_nm": {"ε1": -5.2, "ε2": 24}, "dip_in_reflectance": {"wavelength_nm": 570, "reflectance_percent": 57}, "interband_ε2": {"0.5 eV": 13, "0.75 eV": 26, "1 eV": 41, "1.25 eV": 47, "1.5 eV": 43, "2 eV": 23, "3 eV": 13, "5 eV": 4.8}, "plasmonic_quality_−ε1/ε2_at_633_nm": 0.21, "colour_CIELAB": {"L*": 81, "a*": 2, "b*": -5, "C*": 5}, "sunlight_absorbed_by_an_opaque_piece_percent": 38, "daylight_through_a_10_nm_film_percent": 18, "width_of_hyperbolic_range_eV": 0.0, "absorption_of_a_small_sphere_in_water_um2_per_um3": {"400 to 700 nm": 13, "700 to 1350 nm": 3.1}, "mean_interband_ε2_from_800_to_2500_nm": 36}, "ground_state": {"method": "r²SCAN", "program": "dft", "energy_above_hull_meV_per_atom": 78, "magnetic_order": "none"}, "notes_on_the_results": {"notes": ["The free electrons' plasma energy is 2.87 eV (3.1 along a, 2.7 along b and 2.8 along c). The plasmon is given for light polarised along a, where the crystal conducts best. That polarisation's ε₁ first rises through zero at 0.45 eV, but with an ε₂ of 22 that is too damped to count as a plasmon. The lowest zero that is sharp, or has little loss, is the plasmon at 12.21 eV.", "Up to 8 eV, the mean ε₂ of the transitions between bands has local peaks of 47 at 1.3 eV and 6.2 at 6.2 eV. For light polarised along a, the ε₂ of the transitions between bands is already over 1 at 0.3 eV, the lowest energy that is looked at, so no onset is given. A clear window, in which it stays under 1 just above the plasmon, is looked for only where the plasmon lies under 5 eV.", "At 633 nm, depending on the polarisation, it reflects 62% along a, 60% along b and 61% along c, a contrast of 2 points.", "Between 0.5 and 5 eV, a small sphere of it in water absorbs with its most prominent peak at 4.47 eV, where its cross-section for each volume is 122 μm² per μm³ and ε is −3.1 + 3.9i for the polarisation that absorbs most. The sphere's plasmon needs ε₁ near −3.5 and a small ε₂.", "From 1.48 eV to 1.57 eV, ε₁ is negative for one polarisation and positive for another. But to count as hyperbolic it has to be larger in size than ε₂ in both, and no such range is 0.05 eV wide. Within that stretch it comes nearest at 1.53 eV, where ε is 0.27 + 40i along a, 2.8 + 43i along b and −2.6 + 43i along c."]}, "run_times": {"this_property": ["r²SCAN single point with independent-particle optics (12 atoms, 192 k-points, 96-point k-mesh for the optics, 197 bands, k·p interpolation between the k-points): 2.5 min on 4 vCPUs (AMD EPYC)."]}}